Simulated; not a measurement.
{"formula": "MoO3", "space_group": "Pc", "property": "surface energy and band edges", "of": {"face": "(1 0 0)", "terminations": ["O, with O at 1.34 Å and Mo at 1.53 Å beneath it as cut", "O, with Mo at 0.80 Å and O at 0.93 Å beneath it as cut"]}, "method": {"name": "r²SCAN+rVV10 on a slab", "program": "dft"}, "notes": ["The cut breaks no bond between nearest neighbours.", "The slab's two sides differ, so its energy and stress are their means, and any pair of numbers is in the order of the terminations.", "The slab is bare and stoichiometric. A learned potential (PET-OMat) chose its cut.", "The remaining notes are on the crystal's structure and ground state.", "The gap in r²SCAN+rVV10 is typically 20 to 30% too narrow, by our tests."], "caution": "Some of these results are doubtful; see the notes after them.", "values": {"mean_surface_energy_J_per_m2": null, "ionisation_energy_eV": null, "electron_affinity_eV": null}, "structure": {"cell": {"a": 8.363, "b": 4.878, "c": 5.328, "beta": 112.34}, "sites": [["Mo", "2a", 0, 0.23, 0], ["Mo", "2a", 0.4989, 0.2696, 0.2446], ["O", "2a", -0.024, 0.5398, 0.1695], ["O", "2a", 0.107, -0.0299, 0.8019], ["O", "2a", 0.2937, 0.39, 0.1203], ["O", "2a", 0.482, 0.0244, 0.9339], ["O", "2a", 0.6026, 0.5064, 1.0299], ["O", "2a", 0.8024, 0.0815, 0.8817]], "relaxed_in": "r²SCAN+rVV10", "starting_structure": "a calculated one from the Materials Project", "slab": {"atoms": 48, "thickness_A": 23.2, "surface_cell": {"a": 4.88, "b": 5.33, "gamma": 90.0}}}, "ground_state": {"method": "r²SCAN+rVV10", "program": "dft", "energy_above_hull_meV_per_atom": 79, "magnetic_order": "none"}, "notes_on_the_results": {"notes": ["As cut, the slab seems to have an electric field inside, from a polar cut or from charge that passes between its sides, and it wasn't relaxed. Another termination of this face needn't have one. Such a field tilts a slab's levels, and makes its energy depend on its thickness. So its figures are unreliable, and none is given as a value.", "The remaining notes are on the crystal's structure and ground state.", "The crystal's relaxation moved far from the starting structure.", "The crystal lies 79 meV per atom above another structure of this formula, in space group P2_1/c.", "Another structure of this formula, a measured one (COD 9014987) in space group Pnma, lies 55 meV per atom below the crystal."], "on_the_method": {"known_error": "None applies, since it gives no value."}}, "run_times": {"this_property": ["The learned potential PET-OMat, first guess at the structure, which DFT may not use (16 atoms): 19 s on 4 vCPUs (AMD EPYC).", "The learned potential PET-OMat, screening and relaxations of candidate slabs, 2 runs (at most 128 atoms): 2.9 min (1 face) and 13 min (16 faces) on 16 vCPUs (AMD EPYC).", "r²SCAN+rVV10 single point, 8 runs: from 16 s (48 atoms, 6 k-points, cell with vacuum) to 2.0 min (48 atoms, 132 k-points, cell with vacuum) on 16 vCPUs (AMD EPYC), summing to 6.9 min.", "r²SCAN+rVV10 single point, 2 runs (16 atoms): 14 s (60 k-points) and 15 s (80 k-points) on 4 vCPUs (AMD EPYC).", "r²SCAN+rVV10 relaxation in a fixed cell, 2 runs (8 k-points, cell with vacuum, 11 steps): 43 s (48 atoms) and 60 s (80 atoms) on 16 vCPUs (AMD EPYC).", "r²SCAN+rVV10 single point with band energies (80 atoms, 12 k-points, bands at 29 k-points, cell with vacuum): 1.8 min on 16 vCPUs (AMD EPYC).", "r²SCAN+rVV10 single point with band energies, 2 runs (16 atoms, bands at 1 k-point): 11 s (48 k-points) and 12 s (36 k-points) on 4 vCPUs (AMD EPYC).", "HSE06 single point with band energies (16 atoms, 48 k-points, bands at 3 k-points): 31 s on 16 vCPUs (AMD EPYC).", "HSE06 single point (48 atoms, 6 k-points, cell with vacuum): 73 s on 16 vCPUs (AMD EPYC).", "Together these used 7.6 vCPU-hours.", "These runs were for 3 cuts of its faces together."]}}